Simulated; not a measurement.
{"formula": "ZnRe2O8", "space_group": "P-3m1", "property": "dielectric response", "method": {"name": "r²SCAN perturbation theory for the field, and r²SCAN+rVV10 finite displacements for the vibrations, at 0 K", "program": "dft"}, "notes": ["The indices and the reflectance, at normal incidence, hold well below the gap and above the vibrations, and the polarisability is by Clausius and Mossotti's relation. A single permittivity is a mean over directions, and the single index and the reflectance follow from the mean electronic permittivity. The principal indices are listed lowest first, and the birefringence is their spread.", "Tensors have x along a and y in the plane of a and b, and a Born tensor is that of the atom at its site's listed position, with a row for each direction of the field. An element's sites are numbered in the structure's order.", "The listed frequencies are harmonic, at Γ and transverse, with each degenerate set given once, and a negative one is imaginary. Stability away from Γ wasn't calculated.", "The values leave out spin–orbit coupling.", "The remaining notes are on the crystal's structure and ground state.", "The gap in r²SCAN+rVV10 is typically 20 to 30% too narrow, by our tests."], "values": {"static_permittivity": null, "electronic_permittivity": 3.04, "ionic_permittivity": null, "refractive_index": 1.74, "principal_refractive_indices": [1.705, 1.763, 1.763], "birefringence": 0.059, "reflectance_below_the_gap": 0.074, "electronic_polarisability_Å3_per_formula_unit": 16.4, "static_permittivity_tensor": null, "electronic_permittivity_tensor": [[3.11, 0, 0], [0, 3.11, 0], [0, 0, 2.91]], "born_charges_e": [{"site": "Zn", "mean": 3.22, "tensor": [[3.45, 0, 0], [0, 3.45, 0], [0, 0, 2.78]]}, {"site": "Re", "mean": 3.47, "tensor": [[3.55, 0, 0], [0, 3.55, 0], [0, 0, 3.3]]}, {"site": "O1", "mean": -1.01, "tensor": [[-0.52, 0, 0], [0, -0.52, 0], [0, 0, -2.0]]}, {"site": "O2", "mean": -1.36, "tensor": [[-2.06, 0.82, -0.74], [0.82, -1.11, 0.43], [-0.63, 0.36, -0.9]]}], "infrared_active_frequencies_cm-1": [119, 189, 192, 315, 323, 340, 950, 967, 1039], "permittivity_that_each_adds": null, "other_optical_frequencies_cm-1": [-35, 54, 93, 117, 132, 341, 342, 345, 908, 969, 1051], "highest_polar_longitudinal_frequency_cm-1": 1043}, "structure": {"cell": {"a": 5.714, "c": 6.002}, "sites": [["Zn", "1a", 0, 0, 0], ["Re", "2d", "1/3", "2/3", 0.2905], ["O", "2d", "1/3", "2/3", 0.5757], ["O", "6i", 0.1682, 0.8318, 0.1962]], "relaxed_in": "r²SCAN+rVV10", "starting_structure": "a calculated one from the Materials Project"}, "ground_state": {"method": "r²SCAN+rVV10", "program": "dft", "energy_above_hull_meV_per_atom": 0, "magnetic_order": "none"}, "notes_on_the_results": {"notes": ["The static permittivity is too unsure to count as a result. A vibration at Γ is imaginary, at 35i cm⁻¹, so in r²SCAN+rVV10 the crystal would distort, unless zero-point motion or heat holds it. The ions' response holds only at a minimum. Moving the atoms along the vibration at 35i cm⁻¹ would lower the space group to C2/m, or further, depending on how its components are combined. As calculated, the static permittivity would be 5.86 in the plane of a and b and 4.36 along c, with a mean of 5.36.", "The lowest optical vibration's kinetic energy is 77% O and 23% Re, and the highest one's 100% O.", "By site, the lowest vibration's kinetic energy is 68% O2 and 23% Re.", "The structure's symmetry forbids piezoelectricity.", "The remaining notes are on the crystal's structure and ground state.", "The crystal's relaxation began in space group P-3 with 11 atoms in the primitive cell, and ended within 0.03 Å of the higher symmetry of space group P-3m1."], "on_the_method": {"known_error": "In our tests against measurements, in r²SCAN, electronic permittivities under 5, in transition metals' compounds, were typically 10% off (4 crystals)."}}, "run_times": {"this_property": ["r²SCAN+rVV10 finite-difference Γ-point phonons with their ground state (11 atoms, 4×4×4 k-mesh): 26 s on 16 vCPUs (AMD EPYC).", "r²SCAN DFPT permittivity and Born charges with their ground state (11 atoms, 4×4×4 k-mesh, further k-points of its own for the field's response): 9 s on 16 vCPUs (AMD EPYC).", "Together these used 9.3 vCPU-minutes."]}}